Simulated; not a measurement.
{"formula": "K2TcI4Cl2", "space_group": "C2/m", "property": "magnetic ground state among collinear orders", "method": {"name": "r²SCAN+rVV10", "program": "dft", "known_error": "On insulators without a U in our tests, it told rightly whether a magnet has a net moment or is an antiferromagnet in 124 of 135, missed measured ordered moments by 0.4 μB on average, and gave an order to 9 of 22 that really have none. Its competing phases and elements may have used any of our builds. Put on one zero, their energies agreed within 0.13 meV per atom in nine of ten, but about one magnetic run in fifty ended in another state."}, "notes": ["The moments are spins alone, and a site's is that within a sphere whose radius is about 0.4 of its atom's shortest bond. That holds only a third to three quarters of a 4d or 5d ion's spin.", "The values with spin–orbit coupling rest on a further run, with no atom moved and the spins started along c. All the others leave it out.", "Without a U, the gap in r²SCAN+rVV10 of a compound with moments on an open d shell can be several times too narrow."], "caution": "Some of these results are doubtful; see the notes after them.", "structure": {"cell": {"a": 12.651, "b": 7.867, "c": 7.901, "beta": 128.89}, "sites": [["K", "4i", 0.2492, 0, 0.7941], ["Tc", "2a", 0, 0, 0], ["I", "8j", 0.033, 0.2457, 0.2762], ["Cl", "4i", 0.2358, 0, 0.1854]], "relaxed_in": "r²SCAN+rVV10", "starting_structure": "a calculated one from the Alexandria database"}, "values": {"magnetic_order": "antiferromagnetic", "kind_of_order_is_decided_in_this_method": true, "net_moment_μB_per_formula_unit": 0.0, "site_moments_μB": {"Tc": [2.08, -2.08], "Cl": [0.06, -0.06]}, "with_spin_orbit": {"sizes_of_spin_moments_μB": {"Tc": 2.07}}, "without_it_on_the_same_k_points": {"sizes_of_spin_moments_μB": {"Tc": 2.07}}, "list_of_orders": [{"order": "the ground state's order (spins opposed in half of the Tc–Tc pairs at 7.43 Å and half at 7.45 Å)", "energy_meV_per_magnetic_atom": -12.5}, {"order": "spins opposed in all of the Tc–Tc pairs at 7.43 Å and all at 7.45 Å", "energy_meV_per_magnetic_atom": -9.0}, {"order": "spins opposed in none of the Tc–Tc pairs at 7.43 Å and all at 7.45 Å", "energy_meV_per_magnetic_atom": -8.8}, {"order": "spins opposed in all of the Tc–Tc pairs at 7.43 Å and none at 7.45 Å", "energy_meV_per_magnetic_atom": -7.3}, {"order": "parallel spins", "energy_meV_per_magnetic_atom": 0}]}, "ground_state": {"method": "r²SCAN+rVV10", "program": "dft", "energy_above_hull_meV_per_atom": 15}, "notes_on_the_results": {"notes": ["By their coarse meshes of k-points, the list's energies can be several meV off.", "Spins are opposed in half of the Tc–Tc pairs at 7.43 Å and in half at 7.45 Å. The spins form alternating (1 1 −1) layers, 5.6 Å apart. With its spins parallel, the net moment is 3.00 μB per formula unit, which counts the spin outside the spheres too.", "This is the lowest state found from six collinear starts. The list's distances and energies, per Tc, are from rougher runs with fewer k-points, on the structure relaxed from parallel spins. With the full k-points, and relaxed only where that promised a gain, this state lies 12.2 meV per Tc below parallel spins. Relaxing this order promised next to no gain, so its structure is the one to which the parallel start relaxed. The list leaves out the state without moments, which lies at +1400."]}}